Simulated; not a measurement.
{"formula": "NiGaAl", "space_group": "Pnma", "property": "plasma frequency and Fermi velocity", "method": {"name": "r²SCAN", "program": "The DFT code and BoltzTraP2 26.3.1", "known_error": "In our tests on 28 metals, its plasma frequencies missed the measured ones by 13% in the median and were mostly too high, most of all in the magnets Fe and FeSn, at 1.7 and 2.6 times the measured."}, "notes": ["BoltzTraP2 interpolated the bands from 1332 irreducible k-points. The sums over the Fermi surface are at 300 K, without spin–orbit coupling. The plasma frequency is Drude's, unscreened. All electrons are taken to have one mean free path λ, which isn't calculated. Correlations that make electrons heavier are left out."], "values": {"plasma_frequency_eV": 5.61, "rms_fermi_velocity_1e5_m_per_s": 7.22, "resistivity_times_mean_free_path_1e-16_ohm_m2": 11.7, "lowest_plasma_frequency_eV": 4.98, "highest_plasma_frequency_eV": 6.02, "resistivity_times_mean_free_path_along_best_axis_1e-16_ohm_m2": 10.0, "resistivity_times_mean_free_path_along_worst_axis_1e-16_ohm_m2": 15.9}, "structure": {"cell": {"a": 7.765, "b": 3.989, "c": 5.67}, "sites": [["Ni", "4c", 0.1142, 0.25, 0.0033], ["Ga", "4c", 0.37, 0.25, 0.2402], ["Al", "4c", 0.3663, 0.25, 0.7565]], "relaxed_in": "r²SCAN", "starting_structure": "a calculated one from the Alexandria database"}, "ground_state": {"method": "r²SCAN", "program": "dft", "energy_above_hull_meV_per_atom": 62, "magnetic_order": "none"}, "notes_on_the_results": {"notes": ["The plasma frequency is 6.02 eV along c, 5.78 along b and 4.98 along a, with a root mean square of 5.61. On their own k-mesh, these sums have 0.34 states per eV and atom at the Fermi level.", "The resistivity times λ is 10.0 × 10⁻¹⁶ Ω m² along c, 10.7 along b and 15.9 along a, with a harmonic mean of 11.7."]}, "run_times": {"this_property": ["r²SCAN single point with band energies, 8 runs (12 atoms, 240 k-points): from 10 s (bands at 210 k-points) to 22 s (bands at 320 k-points) on 16 vCPUs (AMD EPYC), summing to 2.3 min.", "BoltzTraP2, band interpolation and Boltzmann transport, 4 runs (12 atoms): from 11 s (9 bands, 84 irreducible k-points) to 23 s (10 bands, 1,332 irreducible k-points) on 4 vCPUs (AMD EPYC), summing to 66 s.", "Together these used 41 vCPU-minutes."]}}